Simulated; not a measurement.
{"formula": "Cu2CdSnSe3S", "space_group": "Cm", "property": "point defect", "of": {"defect": "F on S's site"}, "method": {"name": "HSE06 supercell at one k-point, with the atoms held where r²SCAN left them after a search in PBEsol, and corrected for its size", "program": "VASP 6.6.1, with our DFT code for the band gap and the permittivities, and pydefect 0.10.1 for the correction", "known_error": "Twenty donors' levels were 0.13 eV from measured ones on average, but the eight deeper than 0.1 eV were 0.3 off and the worst 1.2; those tests had no host whose gap r²SCAN closes."}, "notes": ["A shallow level's depth isn't the hybrid's own, since the model takes its mass and permittivity from the study in r²SCAN.", "The values leave out spin–orbit coupling.", "The remaining notes are on the crystal's structure and ground state.", "r²SCAN puts Cu's and Ag's filled d levels too high, so such a compound's gap is typically 0.6 to 1.1 eV too narrow, and can close."], "caution": "Some of these results are doubtful; see the notes after them.", "structure": {"cell": {"a": 8.172, "b": 8.185, "c": 6.962, "beta": 125.59}, "sites": [["Cu", "4b", 0, 0.2357, 0], ["Cd", "2a", 0.4854, 0, 0.4789], ["Sn", "2a", 0.9977, 0, 0.4849], ["Se", "2a", 0.6104, 0, 0.2018], ["Se", "4b", 0.1355, 0.2452, 0.7686], ["S", "2a", 0.0995, 0, 0.2129]], "relaxed_in": "r²SCAN", "starting_structure": "a calculated one from the Open Quantum Materials Database"}, "values": {"host_band_gap_eV": 0.74, "stable_charges": [1, 0], "transition_levels": [{"charges": "+1/0", "above_valence_band_eV": 0.74, "below_conduction_band_eV": 0.0, "kind": "shallow donor"}]}, "ground_state": {"method": "r²SCAN", "program": "our DFT code", "energy_above_hull_meV_per_atom": 13, "magnetic_order": "none"}, "notes_on_the_results": {"notes": ["Charges from +1 to −1 were calculated, in a supercell of 48 atoms whose images lie 10.7 Å apart. There, at one mean-value k-point, away from Γ, VASP relaxed eleven defect structures with PBEsol, and then, with r²SCAN, the best at each charge that the defect held. A relaxation stops, often at its first step in the second functional, once it is predicted to gain under 4 meV more in the first or 8 meV in the second, and that gain is counted. One that runs out of steps may have up to 50 meV left. The size correction (after Kumagai and Oba) uses a static permittivity of 12.8 to 13.3 by axis, from our DFT code's perturbation theory with r²SCAN. That functional gives this crystal a direct gap of only 0.07 eV, so the permittivity is a rough one, from a coarse k-mesh that avoids the points of high symmetry.", "VASP then ran HSE06 on four of the defect's structures and on the perfect cell, with the atoms held. Those are the states that were stable in r²SCAN or might become so, and the hybrid hasn't tested any other charge. The valence-band top is the perfect cell's highest level, moved by r²SCAN's step from its k-point to the true top, and the gap of 0.7 eV is HSE06's by our DFT code.", "As the Fermi level rises through the gap, the defect's charge goes from +1 to 0. (+1/0) is shallow: no deeper state of its electron was found, and a hydrogen-like model with a calculated band mass of 0.087 free-electron masses binds it by under 0.01 eV. No negative state was found to be stable in the gap (though the crossing (+1/−1) lies only 0.15 eV inside the conduction band).", "Counting from the valence-band top, the study from r²SCAN's energies, in the same gap, has (+1/0) shallow, under 0.01 eV from the conduction-band bottom by a hydrogen-like model.", "At a charge of +1, it has 1 Sn at 2.04 Å and 1 Cd at 2.36 Å, where S had 2 Cu at 2.28 Å, 1 Sn at 2.47 Å and 1 Cd at 2.56 Å (of which 2 Cu are now 3.54 to 3.63 Å away), and lies 0.8 Å off the site, and 2 Cu atoms have moved 0.8 Å away from the defect's site.", "With so narrow a gap in r²SCAN the bands are far from parabolic, so the band mass is rough, and so is a shallow level's depth. Only the nearest neighbours are listed, so longer bonds may be left out."]}, "run_times": {"this_property": ["Our DFT code, r²SCAN single point (8 atoms, 60 k-points): 20 s on 4 vCPUs (AMD EPYC).", "Our DFT code, HSE06 single point with band energies, 2 runs (8 atoms, 75 k-points): 94 s (bands at 2 k-points) and 2.4 min (bands at 5 k-points) on 16 vCPUs (AMD EPYC).", "Our DFT code, HSE06 single point (8 atoms, 75 k-points): 60 s on 16 vCPUs (AMD EPYC).", "Our DFT code, r²SCAN single point with band energies (8 atoms, 100 k-points, bands at 4 k-points): 28 s on 4 vCPUs (AMD EPYC).", "Our DFT code, r²SCAN DFPT permittivity and Born charges with their ground state (8 atoms, 45 k-points): 2.4 min on 16 vCPUs (AMD EPYC).", "Our DFT code, r²SCAN DFPT Γ-point phonons with their ground state (8 atoms, 45 k-points): 12 min on 16 vCPUs (AMD EPYC).", "pydefect, finite-size charge corrections, 14 runs: 2 to 3 s each on 4 vCPUs, summing to 31 s.", "Its runs, timed or not, include those on the perfect crystal, and the semilocal search for the defect's structures."]}}